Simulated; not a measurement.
{"formula": "FeNi14Si", "space_group": "P4/mmm", "property": "Bader charges", "method": {"name": "r²SCAN, with Bader's analysis of the density", "program": "our DFT code", "known_error": "In our tests on over 100 crystals, our DFT code's and VASP's mean charges of an element differed by 0.01 e in the median, and by about 0.3 e at most, in perchlorates, where our DFT code's match a calculation with all the electrons."}, "notes": ["Sites are numbered by element in the order of the structure's list, and are given only where an element's atoms differ by 0.05 e or more.", "A Bader charge is not an oxidation state: in a salt it's usually smaller, and in an alloy it also counts how the atoms share the space.", "Our own script averages the atoms' charges, and gives any maximum of the density on a bond between two like atoms of a non-metal or metalloid to those atoms.", "Electrons between the atoms, as in an electride, count as an atom's unless the density has a maximum there.", "The remaining notes are on the crystal's structure and ground state.", "r²SCAN puts the magnetic metals Cr, Fe and Co too low in energy beside many of their compounds, so one that has been made can seem unstable, most of all where that element is among its competing phases.", "r²SCAN can give a metal moments that are too large, or that the real one lacks, and can choose the wrong order."], "structure": {"cell": {"a": 4.937, "c": 6.948}, "sites": [["Fe", "1a", 0, 0, 0], ["Ni", "1b", 0, 0, 0.5], ["Ni", "1d", 0.5, 0.5, 0.5], ["Ni", "2e", 0, 0.5, 0.5], ["Ni", "2f", 0, 0.5, 0], ["Ni", "8r", 0.2516, 0.2516, 0.2494], ["Si", "1c", 0.5, 0.5, 0]], "relaxed_in": "r²SCAN", "starting_structure": "a calculated one from the Alexandria database"}, "values": {"mean_charges_e": {"Fe": 0.53, "Ni": -0.07, "Si": 0.4}, "charges_of_unlike_sites_e": {"Ni1": 0.01, "Ni2": 0.0, "Ni3": -0.02, "Ni4": -0.13, "Ni5": -0.08}, "mean_basin_volumes_Å3": {"Fe": 9.9, "Ni": 10.6, "Si": 11.0}}, "ground_state": {"method": "r²SCAN", "program": "our DFT code", "energy_above_hull_meV_per_atom": 31, "magnetic_order": "ferromagnetic"}, "run_times": {"this_property": ["Our DFT code, r²SCAN single point with Bader charges (16 atoms, 1,280 k-points, spin-polarised): 2.1 min on 16 vCPUs (AMD EPYC)."]}}